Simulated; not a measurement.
{"formula": "CaPd2Al3", "space_group": "P6/mmm", "property": "surface energy and work function", "of": {"face": "(0 0 0 1)", "terminations": ["CaPd6Al3, with Ca2Al6 at 2.12 Å beneath it as cut", "Ca2Al6, with CaPd6Al3 at 2.12 Å beneath it as cut"]}, "method": {"name": "r²SCAN on a slab", "program": "dft", "known_error": "In our r²SCAN tests, work functions were 0.2 eV too low on average and up to 0.7 (37 faces of 16 crystals), and five elements' mean surface energies within 21% of measurement; compounds' are untested."}, "notes": ["The surface stress is rough: in our test on one face of a metal, it went from 0.8 to 1.9 N/m with the mesh and the thickness.", "The cut breaks 15.8 Ca–Al (3.43 to 3.54 Å), 15.8 Pd–Al (2.60 Å), 7.9 Al–Al (2.80 Å) and 7.9 Ca–Pd (3.23 Å) bonds per nm², for the two new faces together.", "The slab's two sides differ, so its energy and stress are their means, and any pair of numbers is in the order of the terminations.", "The slab is bare and stoichiometric. A learned potential (PET-OMat) chose its cut and starting positions, from which r²SCAN relaxed it, with its middle held. A reconstruction may have been missed, and no other thickness was tried."], "structure": {"cell": {"a": 9.363, "c": 4.236}, "sites": [["Ca", "1a", 0, 0, 0], ["Ca", "2d", "1/3", "2/3", 0.5], ["Pd", "6l", 0.1833, 0.3666, 0], ["Al", "3f", 0.5, 0, 0], ["Al", "6k", 0.3036, 0, 0.5]], "relaxed_in": "r²SCAN", "starting_structure": "a measured one from the Crystallography Open Database", "slab": {"atoms": 54, "thickness_A": 12.7, "surface_cell": {"a": 9.36, "b": 9.36, "gamma": 120.0}}}, "values": {"mean_surface_energy_J_per_m2": 1.38, "work_function_eV": [4.25, 4.17], "mean_tensile_surface_stress_averaged_over_directions_N_per_m": 1.5, "outer_atoms_move_out_from_slab_middle_A": [{"Ca": 0.19, "Pd": -0.12, "Al": 0.0}, {"Ca": 0.01, "Al": 0.0}]}, "ground_state": {"method": "r²SCAN", "program": "dft", "energy_above_hull_meV_per_atom": 0, "magnetic_order": "none"}, "run_times": {"this_property": ["The learned potential PET-OMat, first guess at the structure, which DFT may not use (18 atoms): 13 s on 4 vCPUs (AMD EPYC).", "The learned potential PET-OMat, screening and relaxations of candidate slabs, 4 runs (at most 112 atoms): from 33 s (1 face) to 2.9 min (9 faces) on 16 vCPUs, summing to 5.7 min.", "r²SCAN relaxation in a fixed cell, 5 runs (cell with vacuum): from 33 s (54 atoms, 16 k-points, 5 steps) to 2.6 min (108 atoms, 15 k-points, 5 steps) on 16 vCPUs (AMD EPYC), summing to 5.7 min.", "r²SCAN single point, 9 runs: from 14 s (18 atoms, 576 k-points) to 2.7 min (108 atoms, 28 k-points, cell with vacuum) on 16 vCPUs (AMD EPYC), summing to 9.4 min.", "Together these used 5.6 vCPU-hours.", "These runs were for 5 cuts of its faces together."]}}